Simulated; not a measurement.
{"formula": "C9H13N5O5", "space_group": "P2_1", "property": "effective masses", "method": {"name": "r²SCAN+rVV10 without spin–orbit coupling or phonons, as the bare bands' conductivity masses, averaged over each edge's carriers at 300 K", "program": "The DFT code and BoltzTraP2 26.3.1"}, "notes": ["A carrier's mass is the harmonic mean over directions.", "The distance to the next band is the least at one k-point, among the states within 0.1 eV of the edge.", "A density-of-states mass gives the effective density of states at 300 K, and can lie under the conductivity mass where a band isn't parabolic.", "Values are capped at 50 mₑ. A heavier mass is only rough, and the interpolation's noise can make it far too light.", "Coordinates of k are in the reciprocal axes of the conventional cell.", "The remaining notes are on the crystal's structure and ground state.", "The gap in r²SCAN+rVV10 is typically 20 to 30% too narrow, by our tests."], "caution": "Some of these results are doubtful; see the notes after them.", "structure": {"cell": {"a": 8.368, "b": 6.449, "c": 11.079, "beta": 112.1}, "sites": [["C", "2a", 0.0948, 0.0103, 0.344], ["C", "2a", 0.1055, 0.5, 0.5416], ["C", "2a", 0.1848, 0.0819, 0.8792], ["C", "2a", 0.2082, 0.6047, 0.7677], ["C", "2a", 0.2322, 0.9583, 0.0039], ["C", "2a", 0.278, 0.5553, 0.5466], ["C", "2a", 0.2912, 0.7357, 0.9891], ["C", "2a", 0.3186, 0.6138, 0.1126], ["C", "2a", 0.4029, 0.6315, 0.6687], ["H", "2a", 0.0157, 0.4332, 0.0235], ["H", "2a", 0.0544, 0.5926, 0.8746], ["H", "2a", 0.1061, 0.8896, 0.2788], ["H", "2a", 0.0709, 0.0189, 0.8016], ["H", "2a", 0.1303, 0.1609, 0.3167], ["H", "2a", 0.1783, 0.9739, 0.4435], ["H", "2a", 0.1578, 0.2406, 0.8989], ["H", "2a", 0.2902, 0.0827, 0.8436], ["H", "2a", 0.3406, 0.0303, 0.0814], ["H", "2a", 0.3615, 0.2634, 0.2426], ["H", "2a", 0.4151, 0.7468, 0.9779], ["H", "2a", 0.4204, 0.1819, 0.407], ["H", "2a", 0.4335, 0.6386, 0.305], ["O", "2a", -0.0122, 0.4396, 0.4445], ["O", "2a", 0.0944, 0.9505, 0.0498], ["O", "2a", 0.2386, 0.4541, 0.1145], ["O", "2a", 0.4339, 0.6978, 0.2142], ["O", "2a", 0.4435, 0.6059, 0.4311], ["N", "2a", 0.081, 0.5251, 0.6595], ["N", "2a", 0.1719, 0.6331, 0.8744], ["N", "2a", 0.2959, 0.5491, 0.4329], ["N", "2a", 0.3646, 0.6539, 0.7742], ["N", "2a", 0.441, 0.1844, 0.3226]], "relaxed_in": "r²SCAN+rVV10", "starting_structure": "a measured one from the Crystallography Open Database"}, "values": {"electron_mass_mₑ": 29, "electron_masses_by_direction_mₑ": {"along b": 20, "at 12° from the normal to the ab plane": 24, "at 12° from a": "over 50"}, "electron_density_of_states_mass_mₑ": 17, "effective_density_of_conduction_states_at_300_K_per_cm3": 1.7e+21, "conduction_bottom_at": "zone-boundary point k = (0.5, 0, −0.5)", "distance_to_the_next_conduction_band_eV": 0.0, "hole_mass_mₑ": 27, "hole_masses_by_direction_mₑ": {"along c": 12, "along b": 38, "normal to the bc plane": "over 50"}, "hole_density_of_states_mass_mₑ": 17, "effective_density_of_valence_states_at_300_K_per_cm3": 1.7e+21, "valence_top_at": "zone-boundary point k = (0.5, 0, −0.5)", "distance_to_the_next_valence_band_eV": 0.0}, "ground_state": {"method": "r²SCAN+rVV10", "program": "dft", "energy_above_hull_meV_per_atom": 229, "magnetic_order": "none"}, "notes_on_the_results": {"notes": ["Electrons, whose edge lies at the zone-boundary point k = (0.5, 0, −0.5): 20.2 mₑ along b, 23.8 at 12° from the normal to the ab plane and 81 at 12° from a, with a harmonic mean of 28.9. Their density-of-states mass, with all bands and valleys, is 16.6 mₑ. At the edge's own wavevector, the next band lies 0.18 eV higher. Among the states within 0.1 eV of the edge, that vertical distance falls to zero.", "Holes, whose edge lies at the zone-boundary point k = (0.5, 0, −0.5): 12.3 mₑ along c, 38.2 along b and 190 normal to the bc plane, with a harmonic mean of 26.7. Their density-of-states mass, with all bands and valleys, is 16.7 mₑ. At the edge's own wavevector, the next band lies 0.08 eV lower. Among the states within 0.1 eV of the edge, that vertical distance falls to zero."], "on_the_method": {"known_error": "We have no test on bands as narrow as its electrons' and holes', whose masses depend strongly on the functional, and whose real carriers often hop as small polarons."}}, "run_times": {"this_property": ["r²SCAN+rVV10 single point with band energies, 5 runs (64 atoms, 18 k-points): from 7 s (bands at 2 k-points) to 91 s (bands at 320 k-points) on 16 vCPUs, summing to 4.5 min.", "BoltzTraP2, band interpolation and Boltzmann transport (64 atoms, 4 bands, 158 irreducible k-points): 2 s on 4 vCPUs (Intel Xeon).", "Together these used 72 vCPU-minutes."]}}